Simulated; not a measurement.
{"formula": "Ti2CdC", "space_group": "P6_3/mmc", "property": "Bader charges", "method": {"name": "r²SCAN, with Bader's analysis of the density", "program": "our DFT code", "known_error": "In our tests on over 100 crystals, our DFT code's and VASP's mean charges of an element differed by 0.01 e in the median, and by about 0.3 e at most, in perchlorates, where our DFT code's match a calculation with all the electrons."}, "notes": ["A Bader charge is not an oxidation state: in a salt it's usually smaller, and in an alloy it also counts how the atoms share the space.", "Our own script averages the atoms' charges, and gives any maximum of the density on a bond between two like atoms of a non-metal or metalloid to those atoms.", "Electrons between the atoms, as in an electride, count as an atom's unless the density has a maximum there.", "The remaining notes are on the crystal's structure and ground state.", "A real form can lie above another if it is made at high pressure or temperature. DFT can also misrank two forms, as r²SCAN puts rutile above anatase, and hcp Co above bcc."], "values": {"mean_charges_e": {"Ti": 1.45, "Cd": -0.78, "C": -2.13}, "mean_basin_volumes_Å3": {"Ti": 10.6, "Cd": 25.1, "C": 13.5}}, "structure": {"cell": {"a": 3.087, "c": 14.459}, "sites": [["Ti", "4f", "1/3", "2/3", 0.578], ["Cd", "2c", "1/3", "2/3", 0.25], ["C", "2a", 0, 0, 0]], "relaxed_in": "r²SCAN", "starting_structure": "a calculated one from the Materials Project"}, "ground_state": {"method": "r²SCAN", "program": "our DFT code", "energy_above_hull_meV_per_atom": 14, "magnetic_order": "none"}, "notes_on_the_results": {"notes": ["The remaining notes are on the crystal's structure and ground state.", "The crystal lies 14 meV per atom above another structure of this formula, one from Alexandria in space group R-3m."]}, "run_times": {"this_property": ["Our DFT code, r²SCAN single point with Bader charges (8 atoms, 1,024 k-points): 23 s on 4 vCPUs (AMD EPYC)."]}}